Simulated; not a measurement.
{"formula": "BaGa2Si2O8", "space_group": "C2/c", "property": "point defect", "of": {"defect": "O vacancy", "site": ["O", "8f", 0.2499, 0.1159, 0.0043]}, "method": {"name": "HSE06 supercell at one k-point, with the atoms held where r²SCAN left them after a search in PBEsol, and corrected for its size", "program": "VASP 6.6.1, with our DFT code for the band gap and the permittivities, and pydefect 0.10.1 for the correction", "known_error": "Seven anion vacancies' levels were 0.5 eV from measured ones on average."}, "notes": ["Only the nearest neighbours are listed, so longer bonds may be left out.", "The remaining notes are on the crystal's structure and ground state.", "A real form can lie above another if it is made at high pressure or temperature. DFT can also misrank two forms, as r²SCAN puts rutile above anatase, and hcp Co above bcc.", "The gap in r²SCAN is typically 20 to 30% too narrow, by our tests."], "caution": "Some of these results are doubtful; see the notes after them.", "values": {"host_band_gap_eV": 6.0, "stable_charges": [2, 0], "further_charges_may_be_stable": true, "transition_levels": [{"charges": "+2/0", "above_valence_band_eV": 3.09, "below_conduction_band_eV": 2.91}]}, "structure": {"cell": {"a": 13.497, "b": 13.243, "c": 8.75, "beta": 100.86}, "sites": [["Ba", "8f", 0.1861, 0.2499, 0.2157], ["Ga", "8f", 0.0762, 0.1239, 0.534], ["Ga", "8f", 0.1301, 0.434, 0.886], ["Si", "8f", 0.0766, 0.3621, 0.5204], ["Si", "8f", 0.1444, 0.0706, 0.9046], ["O", "8f", 0.0447, 0.3676, 0.9917], ["O", "8f", 0.0604, 0.1172, 0.9967], ["O", "8f", 0.1072, 0.2496, 0.4689], ["O", "8f", 0.1159, 0.4308, 0.3894], ["O", "8f", 0.1353, 0.051, 0.3984], ["O", "8f", 0.1376, 0.3838, 0.6951], ["O", "8f", 0.1425, 0.1187, 0.7341], ["O", "8f", 0.2499, 0.1159, 0.0043]], "relaxed_in": "r²SCAN", "starting_structure": "a measured one from the Crystallography Open Database"}, "ground_state": {"method": "r²SCAN", "program": "our DFT code", "energy_above_hull_meV_per_atom": 10, "magnetic_order": "none"}, "notes_on_the_results": {"notes": ["Charges from +2 to 0 were calculated, in a supercell of 104 atoms whose images lie 12.0 Å apart. There, at one mean-value k-point, away from Γ, VASP relaxed about 17 defect structures with PBEsol, and then, with r²SCAN, the best at each charge that the defect held. A relaxation stops, often at its first step in the second functional, once it is predicted to gain under 4 meV more in the first or 8 meV in the second, and that gain is counted. One that runs out of steps may have up to 50 meV left. The size correction (after Kumagai and Oba) uses a static permittivity of 6.3 to 9.7 by axis. Of three sites it is on the one that is lowest at a charge of +2, by 0.29 and 0.76 eV in PBEsol. Its other charges were started only there, and on another site its levels may differ. Of the eight sites that O has, only three were calculated.", "VASP then ran HSE06 on three of the defect's structures and on the perfect cell, with the atoms held. Those are the states that were stable in r²SCAN or might become so, and the hybrid hasn't tested any other charge. The valence-band top is the perfect cell's highest level, moved by r²SCAN's step from its k-point to the true top, and the gap of 6.0 eV is HSE06's by our DFT code.", "As the Fermi level rises through the gap, the defect's charge goes from +2 to 0. (+2/0) lies 3.09 eV above the valence-band top and 2.91 eV below the conduction-band bottom. It takes more than one electron at once (negative U), and there the charge +1 lies 1.22 eV higher. No negative state was found to be stable in the gap.", "Counting from the valence-band top, the study from r²SCAN's energies, in the same gap, has (+2/0) at 2.99 eV.", "At a charge of +2, one O atom nearby moves 1.2 Å towards the site, and then has 2 Si at 1.71 to 1.77 Å and 1 Ga at 1.98 Å, while one other O atom moves 0.9 Å towards the site. At a charge of 0, its nearest Si (at first 1.64 Å away) moves about 0.2 Å inwards, and its nearest Ga (at first 1.84 Å away) moves about 0.45 Å inwards.", "At a charge of +2 and 0 at least one starting structure didn't settle, or rearranged the whole cell, and is left out. No run was made at a negative charge, since the search stops where PBEsol shows no level of the defect's own for more electrons, so such a state isn't ruled out.", "HSE06 often makes so wide a gap too narrow, by a few tenths of an eV or, in the widest, by over 2 eV, so levels may lie further from one edge or both than is given, and one just inside the true gap may be missed.", "At +2 the search also started with the cation that has lost its O bonded to another anion nearby. The sites were compared without such starts, which only the reported one had. Where that left a charge with several likely forms, r²SCAN relaxed each, and chose among them. A lower form that none of the starts leads to isn't ruled out.", "The remaining notes are on the crystal's structure and ground state.", "The crystal lies 10 meV per atom above another structure of this formula, one built by analogy with a form of BaAl₂Si₂O₈, in space group P2_1/c."]}, "run_times": {"this_property": ["Our DFT code, r²SCAN single point (52 atoms, 18 k-points): 15 s on 16 vCPUs (AMD EPYC).", "Our DFT code, HSE06 single point (52 atoms, 8 k-points): 4.4 min on 32 vCPUs (AMD EPYC).", "Our DFT code, r²SCAN single point with band energies (52 atoms, 30 k-points, bands at 4 k-points): 23 s on 16 vCPUs (AMD EPYC).", "Our DFT code, r²SCAN DFPT Γ-point phonons, permittivity and Born charges with their ground state (52 atoms, 18 k-points, further k-points of its own for the field's response): 5.2 min on 16 vCPUs (Intel Xeon).", "pydefect, finite-size charge corrections, 17 runs: 2 to 3 s each on 4 vCPUs, summing to 46 s.", "Its runs, timed or not, include those on the perfect crystal, and the semilocal search for the defect's structures."]}}